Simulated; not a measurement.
{"subject": "Diffusion of one Cu adatom at a B step (with a triangular microfacet) of Ni(111)", "series": ["Adatoms at a B step (with a triangular microfacet) of Ni(111), in which the adatom changes", "Cu adatoms at a B step (with a triangular microfacet) of metals' close-packed faces, in which the substrate's metal changes"], "substrate": "The cell has Ni₉₆ and one adatom, in 10.05 × 11.79 Å at 90°, and is 24.6 Å high. It was cut from the fcc crystal (a = 3.554 Å in RPBE), with close-packed rows along x, and its lowest 48 atoms are held. The slab is the vicinal (3 3 2) face, whose straight steps have no kinks and lie only five or six rows apart. In RPBE the slab's moments of over 0.3 μB are all parallel. The clean slab was relaxed in each semilocal method, also from one random shake, which found nothing lower by over 0.02 eV. No other reconstruction was tried, whatever the real face does.", "method": {"RPBE": "Plane-wave PAW in the DFT code, with a cutoff of 420 eV (the middle of a smooth one), 3 × 3 k-points centred on Γ, Gaussian smearing of 0.15 eV extrapolated to zero, and a dipole correction. Spin is collinear, with a free moment. Each site and saddle is converged to 0.03 eV/Å on DFT's own forces, and each saddle's DFT curvature along its path is negative or nearly zero, unless a doubt says otherwise. Forces had an SCF tolerance of 1e-6 eV an atom, which is looser than the default. Each energy had the default, and the program's search for lower electronic states. In a magnetic slab that search keeps the order of the slab's moments.", "r²SCAN+rVV10": "Converged in the same way at its own lattice constant (-2.5%), with a cutoff of 510 eV. Its points began at RPBE's, and it had no search of its own for other sites or paths.", "search": "The learned potential PET-OMat-S v1.0.0, corrected to this case's 33 RPBE points, proposed the structures. From 17 unlike places it found 6 sites and traced 5 paths between sites, and 3 exchanges with one surface atom, of which DFT followed the lowest if it came within about 0.6 eV of the hops. Every energy here is DFT's, but which sites a saddle joins, and the stability of each point in other directions, rest on that corrected potential.", "left_out": "The energies have no zero-point or thermal part, and no spin–orbit coupling. The cell is neutral, and the surface has no defects but those named."}, "known_errors": ["Against 5 measured barriers along steps, r²SCAN+rVV10's median error is 35% (0.27 eV), and against 10 measured Ehrlich–Schwoebel barriers it is 0.15 eV (120% of their mean size), with 0.68 eV the worst. PBEsol's are 39% and 136%, and RPBE's 30% and 98%. Always guessing the median measured value would err by 18% and 0.05 eV (44%), so both miss our marks. It was noticed afterwards that one measured descent probably counts from a trap at the step's brink. Counted so, r²SCAN+rVV10's median error falls to 0.10 eV (85%), which still misses. Real steps have kinks, at which descent can be easier. On flat faces, mostly of metals, r²SCAN+rVV10's barriers have a median error of 26% against 87 measurements, which misses our mark of 20%.", "Against 26 measured adsorption energies of metal atoms, nearly all on metals, r²SCAN+rVV10's median error is 26% (0.53 eV; always guessing the measured median gives 15%), and it binds too strongly in 21. That misses our mark of 10%.", "A harder search from other starts, begun on another potential, was made for 7 random cases of this sort (1 slower one had not ended, and may do worse). It changed none of 27 barriers by over 0.03 eV, and 1 more had a value in only one of the searches. Rearranged structures are only met by chance, and it met one over 0.1 eV below the usual search's lowest in none of those cases.", "In 4 random cases at steps, one more layer with a finer k-mesh and more vacuum changed barriers by a mean of 0.02 eV (4% of their mean size) and at most 0.05 eV, and adsorption energies by a mean of 0.01 eV (1% or less of their mean size) and at most 0.01 eV. It changed one case's Ehrlich–Schwoebel barriers by more, from +0.09 to -0.06 eV by a hop, and from -0.07 to -0.16 by exchange. Wider terraces weren't tried. "], "meanings": "An adsorption energy is from the clean slab and the free atom, and is negative where the atom binds. The terrace's hop runs along the step, between the first and second rows behind the edge's own. A barrier for descending counts from the lowest site at the brink, or from the terrace's if the brink has none. An Ehrlich–Schwoebel barrier is the descent's saddle less that of the terrace's hop. In an exchange the adatom takes the place of an atom of the edge, and pushes it out to the step's foot. Exchange on the terrace and along the foot isn't covered, though on some (100) faces it is the terrace's easier move.", "energies_eV": {"barrier for hopping on the terrace": {"RPBE": 0.066, "r²SCAN+rVV10": 0.067}, "barrier for hopping along the step's foot": {"RPBE": 0.319, "r²SCAN+rVV10": 0.369}, "barrier for descending by a hop": {"RPBE": 0.506, "r²SCAN+rVV10": 0.625}, "Ehrlich–Schwoebel barrier, by a hop": {"RPBE": 0.444, "r²SCAN+rVV10": 0.569}, "barrier for descending by exchange": {"RPBE": 0.406, "r²SCAN+rVV10": 0.422}, "Ehrlich–Schwoebel barrier, by exchange": {"RPBE": 0.344, "r²SCAN+rVV10": 0.366}, "energy at the step's foot, from the terrace": {"RPBE": -0.517, "r²SCAN+rVV10": -0.701}, "adsorption energy at the step's foot": {"RPBE": -2.996, "r²SCAN+rVV10": -3.935}}, "rates_per_second": {"about": "At 25, 100, 250 and 400 °C, for crossing one copy of that saddle from the site that its barrier counts from, by transition-state theory with no tunnelling or recrossing. Every method takes RPBE's prefactors, which treat the adatom alone, on a held slab, as a quantum harmonic oscillator. The prefactors haven't been checked against measurements, and an error of 0.1 eV in a barrier changes a rate 49-fold at 25 °C and 5.6-fold at 400 °C.", "hopping on the terrace": {"prefactor": "1.7e12, 1.7e12, 1.7e12, 1.7e12 (from vibrations of 2.2, 2.4 and 5.4 THz at the site, and 3.1 and 5.4 THz across the saddle)", "RPBE": "1.3e11, 2.2e11, 3.9e11, 5.5e11", "r²SCAN+rVV10": "1.3e11, 2.1e11, 3.9e11, 5.4e11"}, "hopping along the step's foot": {"prefactor": "2.0e12, 2.0e12, 2.0e12, 2.1e12 (from vibrations of 2.5, 3.9 and 4.9 THz at the site, and 4.5 and 5.1 THz across the saddle)", "RPBE": "8.3e6, 1.0e8, 1.7e9, 8.4e9", "r²SCAN+rVV10": "1.2e6, 2.1e7, 5.7e8, 3.5e9"}, "descending by a hop": {"prefactor": "1.9e12, 1.9e12, 1.9e12, 1.9e12 (from vibrations of 2.2, 2.3 and 5.3 THz at the site, and 2.9 and 5.0 THz across the saddle)", "RPBE": "5.2e3, 2.7e5, 2.5e7, 3.0e8", "r²SCAN+rVV10": "5.1e1, 6.8e3, 1.8e6, 3.9e7"}, "descending by exchange": {"prefactor": "1.7e12, 1.7e12, 1.7e12, 1.7e12 (assumed to be that for hopping on the terrace, so these rates may be tenfold off or more)", "RPBE": "2.3e5, 5.6e6, 2.1e8, 1.6e9", "r²SCAN+rVV10": "1.3e5, 3.4e6, 1.5e8, 1.2e9"}}, "sites_and_saddles_in_RPBE": {"terrace site": {"nearest_neighbours_A": "1 Ni at 2.40, 1 Ni at 2.41, 1 Ni at 2.42", "distance_beyond_the_edge's_row_A": -2.79, "height_over_the_edge's_row_A": 1.97, "most_displaced_atom_of_the_slab": "Ni, by 0.03 Å", "adatom's_Bader_charge_e": 0.07, "adatom's_Hirshfeld_moment_muB_along_the_top_layer's": 0.05, "change_in_the_work_function_eV": -0.29, "atoms_around_the_adatom_A": "Cu 0.00 0.00 0.00; Ni -1.29 1.00 -1.77; Ni 1.29 1.00 -1.77; Ni 0.00 -1.15 -2.13; Ni 0.00 3.07 -1.44; Ni -2.51 -1.13 -2.12; Ni 2.51 -1.13 -2.12"}, "saddle on the terrace": {"energy_over_the_terrace_site_eV": 0.066, "nearest_neighbours_A": "2 Ni at 2.35, 1 Ni at 2.81", "distance_beyond_the_edge's_row_A": -3.2, "height_over_the_edge's_row_A": 1.97, "most_displaced_atom_of_the_slab": "Ni, by 0.08 Å", "adatom's_Bader_charge_e": 0.07, "adatom's_Hirshfeld_moment_muB_along_the_top_layer's": 0.04, "change_in_the_work_function_eV": -0.29, "adatom's_rough_share_of_the_motion_along_the_path": 0.98, "atoms_around_the_adatom_A": "Cu 0.00 0.00 0.00; Ni 0.64 1.45 -1.74; Ni -0.68 -0.76 -2.12; Ni 1.83 -0.72 -2.00; Ni -1.88 1.37 -1.64; Ni 0.60 -2.87 -2.43; Ni 3.13 1.40 -1.69; Ni -0.65 3.50 -1.38; Ni -3.18 -0.73 -2.06; Ni 0.60 0.34 -3.96"}, "site at the brink": {"energy_over_the_terrace_site_eV": 0.004, "nearest_neighbours_A": "2 Ni at 2.41, 1 Ni at 2.43", "distance_beyond_the_edge's_row_A": -1.39, "height_over_the_edge's_row_A": 1.96, "most_displaced_atom_of_the_slab": "Ni, by 0.03 Å", "adatom's_Bader_charge_e": 0.05, "adatom's_Hirshfeld_moment_muB_along_the_top_layer's": 0.05, "change_in_the_work_function_eV": -0.27, "atoms_around_the_adatom_A": "Cu 0.00 0.00 0.00; Ni 1.28 -0.40 -2.01; Ni -1.28 -0.40 -2.01; Ni 0.00 1.74 -1.69; Ni 0.00 -2.51 -2.35; Ni 2.51 1.71 -1.67; Ni -2.51 1.71 -1.67; Ni 0.00 0.72 -3.88"}, "saddle of the descent by a hop": {"energy_over_the_terrace_site_eV": 0.51, "nearest_neighbours_A": "2 Ni at 2.36", "distance_beyond_the_edge's_row_A": 1.13, "height_over_the_edge's_row_A": 1.67, "most_displaced_atom_of_the_slab": "Ni, by 0.03 Å", "adatom's_Bader_charge_e": 0.02, "adatom's_Hirshfeld_moment_muB_along_the_top_layer's": 0.05, "change_in_the_work_function_eV": -0.18, "adatom's_rough_share_of_the_motion_along_the_path": 0.99, "atoms_around_the_adatom_A": "Cu 0.00 0.00 0.00; Ni 1.27 -0.81 -1.82; Ni -1.27 -0.81 -1.82; Ni 0.00 0.36 -3.58; Ni 0.00 -2.91 -2.15; Ni 3.77 -0.82 -1.84; Ni -3.77 -0.82 -1.84; Ni -1.26 2.49 -3.25; Ni 1.26 2.49 -3.25"}, "saddle of the descent by exchange": {"energy_over_the_terrace_site_eV": 0.41, "nearest_neighbours_A": "1 Ni at 2.35, 2 Ni at 2.42", "distance_beyond_the_edge's_row_A": -0.75, "height_over_the_edge's_row_A": 1.56, "most_displaced_atom_of_the_slab": "Ni, by 0.91 Å, with its neighbours 2 Ni at 2.33, 1 Cu at 2.35, 1 Ni at 2.54, 1 Ni at 2.55, 1 Ni at 2.72 Å", "adatom's_Bader_charge_e": 0.0, "adatom's_Hirshfeld_moment_muB_along_the_top_layer's": 0.03, "change_in_the_work_function_eV": -0.13, "adatom's_rough_share_of_the_motion_along_the_path": 0.29, "atoms_around_the_adatom_A": "Cu 0.00 0.00 0.00; Ni -0.01 1.92 -1.35; Ni 1.27 -1.14 -1.72; Ni -1.28 -1.14 -1.72; Ni 2.37 1.02 -1.38; Ni -2.39 1.02 -1.38; Ni -0.01 0.07 -3.49; Ni -0.01 -3.23 -2.08; Ni 1.30 2.20 -3.26; Ni -1.32 2.20 -3.26"}, "site at the step's foot": {"energy_over_the_terrace_site_eV": -0.517, "nearest_neighbours_A": "1 Ni at 2.42, 2 Ni at 2.49, 2 Ni at 2.53", "distance_beyond_the_edge's_row_A": 2.21, "height_over_the_edge's_row_A": 0.02, "most_displaced_atom_of_the_slab": "Ni, by 0.06 Å", "adatom's_Bader_charge_e": 0.04, "adatom's_Hirshfeld_moment_muB_along_the_top_layer's": 0.01, "change_in_the_work_function_eV": -0.06, "atoms_around_the_adatom_A": "Cu 0.00 0.00 0.00; Ni -0.01 -1.01 -2.21; Ni 1.26 1.15 -1.81; Ni -1.27 1.15 -1.81; Ni 1.25 -2.16 -0.38; Ni -1.26 -2.16 -0.38; Ni 2.51 -0.98 -2.14; Ni -2.52 -0.98 -2.15; Ni -0.01 3.26 -1.43"}, "saddle along the step's foot": {"energy_over_the_terrace_site_eV": -0.199, "nearest_neighbours_A": "1 Ni at 2.32, 1 Ni at 2.34, 1 Ni at 2.63, 1 Ni at 2.64", "distance_beyond_the_edge's_row_A": 2.19, "height_over_the_edge's_row_A": 0.05, "most_displaced_atom_of_the_slab": "Ni, by 0.17 Å", "adatom's_Bader_charge_e": 0.09, "adatom's_Hirshfeld_moment_muB_along_the_top_layer's": 0.0, "change_in_the_work_function_eV": -0.08, "adatom's_rough_share_of_the_motion_along_the_path": 0.95, "atoms_around_the_adatom_A": "Cu 0.00 0.00 0.00; Ni 0.00 1.25 -1.95; Ni 0.00 -2.31 -0.39; Ni -1.24 -0.95 -2.12; Ni 1.24 -0.95 -2.12; Ni -2.50 1.17 -1.82; Ni 2.51 1.17 -1.82; Ni -2.49 -2.15 -0.39; Ni 2.50 -2.15 -0.39; Ni -1.27 3.30 -1.48; Ni 1.27 3.30 -1.48; Ni 0.00 -3.16 -2.62; Ni 0.00 0.06 -4.11"}}, "clean_surface": {"work_function_eV": {"RPBE": 4.65, "r²SCAN+rVV10": 4.72}, "largest_Hirshfeld_moment_of_an_atom_muB": {"RPBE": 0.78, "r²SCAN+rVV10": 0.9}}, "free_atom": {"moment_muB": {"RPBE": 1.0, "r²SCAN+rVV10": 1.0}}, "run_times": ["r²SCAN+rVV10 relaxation of a bulk metal in the DFT code (1 atoms): 9 s on 8 vCPUs (AMD EPYC).", "r²SCAN+rVV10 relaxation of a clean slab (96 atoms): 1,199 s on 16 vCPUs (AMD EPYC).", "RPBE relaxation of a bulk metal in the DFT code (1 atoms): 8 s on 8 vCPUs (AMD EPYC).", "RPBE relaxation of a clean slab, 2 runs (96 atoms): 97 to 498 s each on 16 vCPUs (AMD EPYC).", "search for sites and paths on the learned potential PET-OMat-S v1.0.0 (97 atoms): 188 s on 8 vCPUs (AMD EPYC).", "RPBE single points that steer the search in the DFT code, 8 runs (97 atoms): 192 to 507 s each on 16 vCPUs (AMD EPYC, AMD EPYC 9755, Intel Xeon, Intel Xeon Platinum 8488C).", "search for sites and paths on the learned potential PET-OMat-S v1.0.0, corrected to the DFT points so far, 5 runs (97 atoms): 130 to 333 s each on 8 vCPUs (AMD EPYC, Intel Xeon).", "RPBE points that settle a minimum, and its search for lower states, in the DFT code, 5 runs (97 atoms): 358 to 1,093 s each on 16 vCPUs (AMD EPYC, Intel Xeon).", "RPBE points that settle a saddle, and its search for lower states, in the DFT code, 4 runs (97 atoms): 764 to 2,007 s each on 16 vCPUs (Intel Xeon).", "RPBE single point of a clean slab, with the search for lower states, in the DFT code (96 atoms): 333 s on 16 vCPUs (AMD EPYC).", "RPBE states of a free atom in the DFT code (1 atoms): 11 s on 8 vCPUs (AMD EPYC).", "RPBE single points for the adatom's vibrations in the DFT code, 6 runs (97 atoms): 929 to 1,144 s each on 16 vCPUs (AMD EPYC 9755, Intel Xeon 6975P-C).", "r²SCAN+rVV10 single point of a clean slab, with the search for lower states, in the DFT code (96 atoms): 935 s on 16 vCPUs (AMD EPYC).", "r²SCAN+rVV10 states of a free atom in the DFT code (1 atoms): 30 s on 8 vCPUs (AMD EPYC).", "r²SCAN+rVV10 points that settle a minimum, and its search for lower states, in the DFT code, 3 runs (97 atoms): 569 to 1,224 s each on 32 vCPUs (AMD EPYC).", "r²SCAN+rVV10 points that settle a saddle, and its search for lower states, in the DFT code, 4 runs (97 atoms): 746 to 1,242 s each on 32 vCPUs (AMD EPYC, Intel Xeon).", "r²SCAN+rVV10 points that settle a minimum, and its search for lower states, in the DFT code (97 atoms): 64 s on one H100."]}